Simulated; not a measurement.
{"formula": "RuPtGaAl", "space_group": "F-43m", "property": "Mössbauer parameters", "of": {"nucleus": "99Ru"}, "method": {"name": "r²SCAN", "program": "dft", "known_error": "In our tests its isomer shifts missed 11 measured ones by 0.06 mm/s on average, of a range of 1.9."}, "notes": ["The parameters are for atoms at rest. Velocities are for the γ ray of 89.4 keV.", "The isomer shift is against Ru metal, from the density at the nucleus by a straight line that is fitted to the measured shifts of 11 sites. Four of those are complex ions, which we calculated in salts of our own choice.", "The values leave out spin–orbit coupling."], "values": {"sites": {"Ru": {"isomer_shift_mm_per_s": -0.66, "quadrupole_coupling_mm_per_s": 0}}}, "structure": {"cell": {"a": 6.036}, "sites": [["Ru", "4a", 0, 0, 0], ["Pt", "4b", 0.5, 0.5, 0.5], ["Ga", "4c", 0.25, 0.25, 0.25], ["Al", "4d", 0.75, 0.75, 0.75]], "relaxed_in": "r²SCAN", "starting_structure": "a calculated one from the Alexandria database"}, "ground_state": {"method": "r²SCAN", "program": "dft", "energy_above_hull_meV_per_atom": 66, "magnetic_order": "none"}, "notes_on_the_results": {"notes": ["By Löwdin's projections, Ru's d orbitals hold 7.69 electrons. These counts move charge from anions to cations, so they compare only between sites with like neighbours, and to about 0.03 electron."]}, "run_times": {"this_property": ["r²SCAN single point with electric field gradients, 2 runs (4 atoms): 23 s (19×19×19 k-mesh) and 36 s (26×26×26 k-mesh) on 4 vCPUs (Intel Xeon).", "r²SCAN single point (4 atoms, 16×16×16 k-mesh): 20 s on 4 vCPUs (Intel Xeon).", "Together these used 5.3 vCPU-minutes."]}}